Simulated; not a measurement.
{"formula": "RbCu2NiCl8", "space_group": "P-3", "property": "magnetic ground state among collinear orders", "method": {"name": "r²SCAN+U+rVV10 (U = 3 eV on Cu and 2.4 eV on Ni)", "program": "dft", "known_error": "On oxides and halides with a U in our tests, it told rightly whether a magnet has a net moment or is an antiferromagnet in 158 of 184, missed measured ordered moments by 0.3 μB on average, and gave an order to 10 of 11 that really have none. Its competing phases and elements may have used any of our builds. Put on one zero, their energies agreed within 0.13 meV per atom in nine of ten, but about one magnetic run in fifty ended in another state."}, "notes": ["The moments are spins alone, and a site's is that within a sphere whose radius is about 0.4 of its atom's shortest bond.", "A label such as Cl1 counts that element's sites, in the structure's order."], "caution": "Some of these results are doubtful; see the notes after them.", "values": {"magnetic_order": "ferrimagnetic", "kind_of_order_is_decided_in_this_method": true, "net_moment_μB_per_formula_unit": 1.0, "magnetisation_T": 0.043, "site_moments_μB": {"Cu": 0.59, "Ni": -1.53, "Cl1": 0.23, "Cl2": 0.08}, "spin_polarisation_at_fermi_level_percent": -100, "whole_band_gap_of_the_insulating_spin_eV": 3.05, "list_of_orders": [{"order": "the ground state's order (spins opposed in all of the Cu–Ni pairs at 3.95 Å and none of the Cu–Cu pairs at 6.02 Å)", "energy_meV_per_magnetic_atom": -55}, {"order": "spins opposed in all of the Cu–Ni pairs at 3.95 Å and all of the Cu–Cu pairs at 6.02 Å", "energy_meV_per_magnetic_atom": -54}, {"order": "spins opposed in half of the Cu–Ni pairs at 3.95 Å and none of the Cu–Cu pairs at 6.02 Å", "energy_meV_per_magnetic_atom": -30}, {"order": "parallel spins", "energy_meV_per_magnetic_atom": 0}]}, "structure": {"cell": {"a": 6.111, "c": 8.459}, "sites": [["Rb", "1a", 0, 0, 0], ["Cu", "2d", "1/3", "2/3", 0.286], ["Ni", "1b", 0, 0, 0.5], ["Cl", "2d", "1/3", "2/3", 0.0282], ["Cl", "6g", -0.0246, 0.3002, 0.3355]], "relaxed_in": "r²SCAN+U+rVV10 (U = 3 eV on Cu and 2.4 eV on Ni)", "starting_structure": "a calculated one from the Alexandria database"}, "ground_state": {"method": "r²SCAN+U+rVV10", "program": "dft", "energy_above_hull_meV_per_atom": 132}, "notes_on_the_results": {"notes": ["By their coarse meshes of k-points, the list's energies can be several meV off.", "The polarisation is averaged over about 0.1 eV, and is negative since it favours the minority spin.", "Spins are opposed in all of the Cu–Ni pairs at 3.97 Å and in none of the Cu–Cu pairs at 5.05 Å.", "This is the lowest state found from 15 collinear starts. The list's distances and energies, per Cu or Ni atom, are from rougher runs with fewer k-points, on the structure relaxed from parallel spins. With the two compared states relaxed and with the full k-points, this state lies 60 meV per Cu or Ni atom below parallel spins. The list leaves out further states, from −25 up.", "The electrons with a U may settle in several states, and this is the lowest that a search found in this cell.", "It is a half-metal, with its gap in the majority spin.", "The crystal comes out as a metal with its U, which suits insulators: a U favours moments, and an order of charges or orbitals that would open a gap can be missed."]}}